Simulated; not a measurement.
{"formula": "CaAl2Si6O16", "space_group": "P1", "property": "dielectric response", "method": {"name": "r²SCAN perturbation theory, at 0 K", "program": "dft", "known_error": "In our tests against measurements, in r²SCAN, electronic permittivities of main-group and closed-shell compounds were typically 4% too high (65 crystals), and static ones under 20 were 4% off (85, mostly measured at room temperature)."}, "notes": ["The indices and the reflectance, at normal incidence, hold well below the gap and above the vibrations, and the polarisability is by Clausius and Mossotti's relation. A single permittivity is a mean over directions, and the single index and the reflectance follow from the mean electronic permittivity. The principal indices are listed lowest first, and the birefringence is their spread.", "Tensors have x along a and y in the plane of a and b, and a Born tensor is that of the atom at its site's listed position, with a row for each direction of the field. An element's sites are numbered in the structure's order.", "The listed frequencies are harmonic, at Γ and transverse, with each degenerate set given once. Stability away from Γ wasn't calculated.", "The static permittivity is for a cell that keeps its shape, so it leaves out any part from a piezoelectric strain.", "The remaining notes are on the crystal's structure and ground state.", "The gap in r²SCAN is typically 20 to 30% too narrow, by our tests."], "structure": {"cell": {"a": 4.846, "b": 8.372, "c": 8.674, "alpha": 89.61, "beta": 89.75, "gamma": 89.21}, "sites": [["Ca", "1a", 0.0194, 0.0132, -0.0132], ["Al", "1a", 0.0005, 0.8516, 0.6662], ["Al", "1a", 0.7959, 0.717, 0.1661], ["Si", "1a", 0.0412, 0.2319, 0.6693], ["Si", "1a", 0.2878, 0.2118, 0.3312], ["Si", "1a", 0.3, 0.8496, 0.3336], ["Si", "1a", 0.5184, 0.7317, 0.8471], ["Si", "1a", 0.5586, 0.3628, 0.8394], ["Si", "1a", 0.7839, 0.3459, 0.1596], ["O", "1a", 0.0371, 0.2193, 0.2026], ["O", "1a", 0.0796, 0.8428, 0.1909], ["O", "1a", 0.1589, 0.2596, 0.4969], ["O", "1a", 0.1447, 0.8226, 0.4918], ["O", "1a", 0.2215, 0.8202, 0.8274], ["O", "1a", 0.2882, 0.2595, 0.7954], ["O", "1a", 0.4164, 0.0351, 0.3245], ["O", "1a", 0.4682, 0.5408, 0.884], ["O", "1a", 0.5308, 0.332, 0.2812], ["O", "1a", 0.5522, 0.7304, 0.3078], ["O", "1a", 0.6702, 0.8125, -0.0049], ["O", "1a", 0.6871, 0.2685, 0.9924], ["O", "1a", 0.703, 0.748, 0.6965], ["O", "1a", 0.7903, 0.3575, 0.7044], ["O", "1a", 0.8968, 0.5199, 0.1403], ["O", "1a", 0.9309, 0.0567, 0.7088]], "relaxed_in": "r²SCAN", "starting_structure": "a calculated one from the Materials Project"}, "values": {"static_permittivity": 4.77, "electronic_permittivity": 2.31, "ionic_permittivity": 2.47, "refractive_index": 1.52, "principal_refractive_indices": [1.509, 1.518, 1.53], "birefringence": 0.021, "reflectance_below_the_gap": 0.042, "electronic_polarisability_Å3_per_formula_unit": 25.5, "static_permittivity_tensor": [[5.1, 0.12, 0.05], [0.12, 4.51, -0.07], [0.05, -0.07, 4.72]], "electronic_permittivity_tensor": [[2.29, 0, -0.02], [0, 2.3, 0], [-0.02, 0, 2.33]], "born_charges_e": [{"site": "Ca", "mean": 2.31, "tensor": [[1.98, -0.06, -0.15], [-0.04, 2.49, -0.04], [0.01, -0.02, 2.47]]}, {"site": "Al1", "mean": 2.65, "tensor": [[2.61, 0.2, 0.02], [0.09, 2.39, -0.1], [-0.32, -0.03, 2.96]]}, {"site": "Al2", "mean": 2.62, "tensor": [[2.59, 0.2, -0.18], [-0.06, 2.83, 0.25], [0.06, -0.03, 2.44]]}, {"site": "Si1", "mean": 3.26, "tensor": [[3.28, -0.21, 0.02], [0.09, 2.92, 0.23], [-0.42, 0.06, 3.59]]}, {"site": "Si2", "mean": 3.3, "tensor": [[3.33, 0.3, -0.01], [-0.11, 3.0, -0.21], [-0.35, -0.06, 3.57]]}, {"site": "Si3", "mean": 3.12, "tensor": [[3.06, -0.27, 0.04], [-0.04, 2.91, 0.15], [-0.24, 0.14, 3.38]]}, {"site": "Si4", "mean": 3.11, "tensor": [[3.18, -0.19, -0.03], [-0.02, 3.37, -0.26], [0.11, 0.04, 2.79]]}, {"site": "Si5", "mean": 3.27, "tensor": [[3.38, 0.2, -0.06], [-0.18, 3.42, 0.42], [0.22, 0.05, 3.0]]}, {"site": "Si6", "mean": 3.18, "tensor": [[3.24, -0.24, -0.21], [0.16, 3.24, -0.34], [0.07, -0.07, 3.06]]}, {"site": "O1", "mean": -1.74, "tensor": [[-2.09, 0.5, -0.61], [0.49, -1.5, 0.14], [-0.62, 0.12, -1.63]]}, {"site": "O2", "mean": -1.74, "tensor": [[-1.9, -0.26, -0.52], [-0.29, -1.41, -0.01], [-0.55, 0.1, -1.91]]}, {"site": "O3", "mean": -1.74, "tensor": [[-1.22, 0.03, 0.5], [0.05, -1.0, -0.12], [0.78, -0.1, -3.01]]}, {"site": "O4", "mean": -1.68, "tensor": [[-1.34, -0.01, 0.45], [-0.03, -1.06, 0.03], [0.66, -0.01, -2.63]]}, {"site": "O5", "mean": -1.73, "tensor": [[-2.19, 0.55, -0.26], [0.57, -1.46, 0.07], [-0.22, -0.03, -1.55]]}, {"site": "O6", "mean": -1.74, "tensor": [[-2.34, -0.61, -0.62], [-0.61, -1.39, -0.28], [-0.58, -0.22, -1.5]]}, {"site": "O7", "mean": -1.62, "tensor": [[-1.21, -0.06, 0.04], [-0.01, -2.51, 0.01], [0.09, -0.01, -1.15]]}, {"site": "O8", "mean": -1.72, "tensor": [[-1.1, 0.03, -0.01], [0.09, -3.02, -0.03], [-0.02, -0.01, -1.03]]}, {"site": "O9", "mean": -1.66, "tensor": [[-2.18, -0.54, 0.72], [-0.54, -1.33, 0.37], [0.69, 0.32, -1.48]]}, {"site": "O10", "mean": -1.58, "tensor": [[-1.92, 0.45, 0.43], [0.49, -1.38, -0.28], [0.41, -0.21, -1.42]]}, {"site": "O11", "mean": -1.71, "tensor": [[-1.59, -0.26, -0.34], [-0.24, -1.51, -0.09], [-0.41, -0.06, -2.02]]}, {"site": "O12", "mean": -1.7, "tensor": [[-1.32, 0.16, -0.34], [0.16, -1.49, 0.04], [-0.48, 0.02, -2.29]]}, {"site": "O13", "mean": -1.57, "tensor": [[-1.85, -0.28, 0.46], [-0.34, -1.26, 0.27], [0.45, 0.17, -1.59]]}, {"site": "O14", "mean": -1.62, "tensor": [[-2.03, 0.51, 0.62], [0.51, -1.37, -0.34], [0.58, -0.25, -1.46]]}, {"site": "O15", "mean": -1.61, "tensor": [[-1.18, -0.05, 0.01], [-0.09, -2.58, 0.01], [-0.04, 0.02, -1.07]]}, {"site": "O16", "mean": -1.68, "tensor": [[-1.2, -0.08, 0.05], [-0.12, -2.32, 0.11], [0.12, 0.08, -1.51]]}], "infrared_active_frequencies_cm-1": [44, 73, 88, 115, 121, 133, 134, 145, 163, 168, 184, 192, 208, 223, 233, 237, 260, 280, 283, 292, 308, 313, 320, 324, 330, 342, 348, 376, 387, 397, 407, 418, 427, 437, 443, 448, 462, 467, 469, 478, 494, 520, 540, 562, 576, 618, 663, 694, 711, 725, 740, 752, 774, 786, 808, 842, 913, 940, 967, 972, 1000, 1023, 1042, 1065, 1073, 1092, 1104, 1112, 1131, 1152, 1174, 1205], "permittivity_that_each_adds": [0.01, 0.15, 0.01, 0.06, 0.14, 0.02, 0.01, 0.01, 0.01, 0.01, 0.02, 0.11, 0.02, 0.07, 0.04, 0.05, 0.06, 0.0, 0.0, 0.02, 0.0, 0.03, 0.03, 0.02, 0.04, 0.01, 0.01, 0.0, 0.02, 0.04, 0.02, 0.09, 0.05, 0.06, 0.08, 0.08, 0.04, 0.11, 0.05, 0.01, 0.01, 0.09, 0.01, 0.01, 0.0, 0.03, 0.01, 0.01, 0.01, 0.01, 0.01, 0.0, 0.03, 0.02, 0.02, 0.01, 0.02, 0.15, 0.01, 0.04, 0.01, 0.07, 0.02, 0.05, 0.03, 0.06, 0.01, 0.01, 0.0, 0.01, 0.01, 0.03], "other_optical_frequencies_cm-1": [], "highest_polar_longitudinal_frequency_cm-1": 1261}, "ground_state": {"method": "r²SCAN", "program": "dft", "energy_above_hull_meV_per_atom": 43, "magnetic_order": "none"}, "notes_on_the_results": {"notes": ["Of the 2.47 that the ions add to the mean permittivity, 0.15 comes from the vibration at 73 cm⁻¹ (kinetic energy 64% O, 16% Si and 11% Ca). The polar vibrations' mean frequency, weighted by what each adds and taken over inverse squares, is 201 cm⁻¹. That leaves out those under 73 cm⁻¹, which together add only 0.01.", "The lowest optical vibration's kinetic energy is 65% O and 25% Si, and the highest one's 75% O and 21% Si."]}, "run_times": {"this_property": ["r²SCAN DFPT Γ-point phonons, permittivity and Born charges with their ground state (25 atoms, 24 k-points, further k-points of its own for the field's response): 53 s on 16 vCPUs (AMD EPYC)."]}}